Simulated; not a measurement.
{"material": "P6/mmm YB₂(11-20) on P6₃/mmc Be(0001)", "family": "joints between two conductors", "design": {"substrate": "Be", "film": "YB2", "fit": 1}, "method": "One abrupt interface between two stoichiometric slabs in vacuum, at 0 K, with the film strained to the substrate. Indices are on the axes of each space group's standard setting. Each crystal was relaxed beforehand in r²SCAN+rVV10 in VASP. The learned potential PET-MAD ranked its faces and endings, and with D3 chose the arrangement, and but for magnetic metals and some other magnets set the film's thinning and inner displacements and each slab's far face, which DFT holds as they are. r²SCAN+rVV10 in our DFT code (PAW, 480 eV, dipole correction) relaxed up to 6 Å on each side of the interface, and the same atoms of each slab alone, for up to three pairs of endings. The values are those of the pair with the highest work of separation less the cost of its two cuts, which is the potential's less what the bare slabs gain in DFT.", "check_against_measurements": {"summary": "The works were compared with published values for 30 pairs. The 6 pairs of solid elements, whose values rest on estimated surface energies, were 0.27 J/m² off (root mean square), but the 24 of a metal on a carbide, nitride or boride, mostly measured as liquid drops and then raised by 28% (the median by which the solid metals' calculated surface energies exceed their liquids' measured surface tensions), were 1.3 J/m² too high on average, and their differences hardly beat predicting none (1.15 against 1.26 J/m²). The work functions of 41 faces, nearly all of elements, were 0.31 eV off, and 0.11 eV too low on average. Works between other compounds, and the distance, are unchecked. About a fifth of the library was added after this comparison: most of its magnets, ordered alloys and semimetals, every crystal of over 24 atoms, and those with Pr, Nd or a noble gas.", "properties": {"work of separation": {"bar": "missed, with an error in a change of 1.18 J/m², against a bar of 0.45 and 1.44 for predicting no change", "least_change_taken_as_resolved": "1.45 J/m²"}, "contact potential": {"bar": "missed, with an error in a change of 0.41 eV, against a bar of 0.30 and 0.82 for predicting no change", "least_change_taken_as_resolved": "0.45 eV"}}}, "warnings": ["Nothing tests how far the two crystals would react in time, or whether this interface could be grown. Other faces, endings or oxygen contents can give very different values."], "substrate": {"formula": "Be", "space_group": "P6_3/mmc", "lattice_lengths_A": [2.261, 2.261, 3.574], "face": "(0001)", "cells_in_the_ending": 1, "outer_planes_before_relaxing": "Be, Be at 1.8 Å", "bare_work_function_eV": 5.45}, "film": {"formula": "YB2", "space_group": "P6/mmm", "lattice_lengths_A": [3.296, 3.296, 3.86], "face": "(11-20)", "cells_in_the_ending": 1, "outer_planes_before_relaxing": "YB₂, YB₂ at 1.6 Å", "on_the_relaxed_bare_face": "each element's outermost atom lies at a depth of 0.0 Å for Y and 0.4 Å for B", "note": "The lattice lengths are the unstrained crystal's, and the bare levels the strained film's.", "bare_work_function_eV": 3.06}, "fit": "2 cells of YB₂(11-20) on 10 of Be(0001), with [0001] along [1-100], in 44.3 Å² and 102 atoms; the film is strained by +1.5% and −1.0% in the plane and +0.0% along its normal", "values": {"work_of_separation_J_per_m2": 2.37, "shortest_distance_across_A": 2.02, "contact_potential_eV": -2.39}, "standard_errors": {}, "definitions": {"work_of_separation_J_per_m2": "The energy to part the interface into two relaxed slabs, with the film still strained.", "shortest_distance_across_A": "The shortest distance between an atom of the substrate and one of the film.", "contact_potential_eV": "The film's work function less the substrate's, on the bare faces that join."}, "search": ["the learned potential PET-MAD, with D3's dispersion, relaxed 32 placings, and has a work of separation of 2.46 J/m² for this one", "Be ends, before relaxing and in one cell of its face, in Be, Be at 1.8 Å", "YB₂ ends, before relaxing and in one cell of its face, in YB₂, YB₂ at 1.6 Å"], "other_endings": [], "bonding": "shortest distance across 2.02 Å (B–Be, the film's atom first); contacts within 1.17 times their covalent radii and 0.7 Å of both atoms' shortest: B–Be 4.5 per nm² at 2.02 Å, Y–Be 13.5 per nm² at 2.47–2.72 Å", "structure": {"cell_A": [[0.0, 3.917, 0.0], [-11.307, 0.0, 0.0], [0.0, 0.0, 34.56]], "symbols": "Be Be Be Be Be Be Be Be Be Be Be Be Be Be Be Be Be Be Be Be Be Be Be Be Be Be Be Be Be Be Be Be Be Be Be Be Be Be Be Be Be Be Be Be Be Be Be Be Be Be Be Be Be Be Be Be Be Be Be Be Y B B Y B B Y B B Y B B Y B B Y B B Y B B Y B B Y B B Y B B Y B B Y B B Y B B Y B B", "substrate_atoms": 60, "positions_from_the_learned_potential_A": [[-9.05, 1.31, 6.8], [-7.91, 0.66, 8.63], [-9.04, 1.31, 10.42], [-7.92, 0.66, 12.19], [-9.04, 1.36, 14.12], [-7.84, 0.63, 15.92], [-10.18, 3.26, 6.8], [-9.05, 2.61, 8.63], [-10.17, 3.27, 10.42], [-9.04, 2.61, 12.22], [-10.15, 3.3, 13.93], [-9.05, 2.46, 16.48], [-6.79, 1.31, 6.8], [-5.65, 0.66, 8.63], [-6.78, 1.31, 10.42], [-5.66, 0.66, 12.19], [-6.78, 1.28, 13.95], [-5.6, 0.69, 15.78], [-7.92, 3.26, 6.8], [-6.78, 2.61, 8.63], [-7.91, 3.27, 10.42], [-6.78, 2.62, 12.17], [-7.94, 3.3, 13.93], [-6.87, 2.59, 15.5], [-4.52, 1.31, 6.8], [-3.39, 0.66, 8.63], [-4.52, 1.31, 10.42], [-3.39, 0.63, 12.23], [-4.51, 1.29, 13.99], [-3.39, 0.53, 16.02], [-5.65, 3.26, 6.8], [-4.52, 2.61, 8.63], [-5.65, 3.27, 10.42], [-4.51, 2.6, 12.21], [-5.63, 3.26, 13.94], [-4.53, 2.54, 15.88], [-2.26, 1.31, 6.8], [-1.13, 0.66, 8.63], [-2.26, 1.31, 10.42], [-1.13, 0.66, 12.19], [-2.27, 1.29, 13.99], [-1.18, 0.68, 15.77], [-3.39, 3.26, 6.8], [-2.26, 2.61, 8.63], [-3.39, 3.27, 10.42], [-2.27, 2.6, 12.2], [-3.39, 3.24, 14.09], [-2.25, 2.54, 15.87], [-0.0, 1.31, 6.8], [-10.18, 0.66, 8.63], [-11.3, 1.31, 10.42], [-10.17, 0.66, 12.19], [-11.31, 1.28, 13.95], [-10.24, 0.62, 15.93], [-1.13, 3.26, 6.8], [-11.31, 2.61, 8.63], [-1.13, 3.27, 10.42], [-0.0, 2.62, 12.17], [-1.15, 3.26, 13.94], [-11.22, 2.59, 15.51], [-0.57, 3.15, 27.76], [-2.57, 1.19, 27.32], [-4.23, 1.19, 27.33], [-3.4, 3.15, 25.9], [-5.32, 1.19, 25.96], [-1.47, 1.19, 25.96], [-0.57, 3.15, 24.31], [-2.46, 1.19, 24.25], [-4.33, 1.19, 24.25], [-3.4, 3.15, 22.64], [-5.29, 1.19, 22.64], [-1.51, 1.19, 22.64], [-0.6, 3.15, 21.01], [-2.48, 1.19, 20.94], [-4.31, 1.19, 20.94], [-3.4, 3.18, 19.14], [-5.27, 1.17, 19.32], [-1.53, 1.17, 19.32], [-6.32, 3.08, 17.87], [-2.44, 1.24, 17.63], [-4.35, 1.23, 17.63], [-6.22, 3.15, 27.76], [-8.22, 1.19, 27.32], [-9.88, 1.19, 27.33], [-9.05, 3.15, 25.9], [-10.97, 1.19, 25.96], [-7.13, 1.19, 25.96], [-6.22, 3.15, 24.31], [-8.12, 1.19, 24.25], [-9.99, 1.19, 24.25], [-9.05, 3.15, 22.64], [-10.94, 1.19, 22.64], [-7.17, 1.19, 22.64], [-6.19, 3.15, 21.01], [-8.1, 1.19, 21.04], [-10.0, 1.19, 21.04], [-9.05, 3.15, 19.42], [-10.93, 1.18, 19.4], [-7.17, 1.18, 19.4], [-0.47, 3.08, 17.87], [-8.2, 1.19, 17.93], [-9.9, 1.19, 17.94]], "relaxed_positions_A": [[-9.05, 1.31, 6.8], [-7.91, 0.66, 8.63], [-9.04, 1.31, 10.42], [-7.91, 0.66, 12.21], [-9.04, 1.37, 14.16], [-7.86, 0.64, 15.96], [-10.18, 3.26, 6.8], [-9.05, 2.61, 8.63], [-10.17, 3.27, 10.42], [-9.04, 2.61, 12.24], [-10.15, 3.29, 13.94], [-9.04, 2.51, 16.46], [-6.79, 1.31, 6.8], [-5.65, 0.66, 8.63], [-6.78, 1.31, 10.42], [-5.66, 0.66, 12.2], [-6.78, 1.29, 13.98], [-5.61, 0.7, 15.83], [-7.92, 3.26, 6.8], [-6.78, 2.61, 8.63], [-7.91, 3.27, 10.42], [-6.77, 2.62, 12.17], [-7.94, 3.3, 13.94], [-6.85, 2.63, 15.54], [-4.52, 1.31, 6.8], [-3.39, 0.66, 8.63], [-4.52, 1.31, 10.42], [-3.39, 0.64, 12.25], [-4.51, 1.3, 14.02], [-3.39, 0.54, 16.05], [-5.65, 3.26, 6.8], [-4.52, 2.61, 8.63], [-5.65, 3.27, 10.42], [-4.52, 2.61, 12.23], [-5.63, 3.27, 13.97], [-4.53, 2.56, 15.94], [-2.26, 1.31, 6.8], [-1.13, 0.66, 8.63], [-2.26, 1.31, 10.42], [-1.12, 0.66, 12.2], [-2.27, 1.3, 14.02], [-1.17, 0.7, 15.82], [-3.39, 3.26, 6.8], [-2.26, 2.61, 8.63], [-3.39, 3.27, 10.42], [-2.26, 2.61, 12.23], [-3.39, 3.25, 14.14], [-2.25, 2.56, 15.94], [-0.0, 1.31, 6.8], [-10.18, 0.66, 8.63], [-11.3, 1.31, 10.42], [-10.17, 0.66, 12.21], [-11.31, 1.29, 13.98], [-10.23, 0.64, 15.96], [-1.13, 3.26, 6.8], [-11.31, 2.61, 8.63], [-1.13, 3.27, 10.42], [-0.01, 2.62, 12.17], [-1.15, 3.27, 13.97], [-11.23, 2.62, 15.55], [-0.56, 3.16, 27.8], [-2.56, 1.2, 27.37], [-4.22, 1.2, 27.37], [-3.39, 3.16, 25.94], [-5.31, 1.2, 26.0], [-1.47, 1.2, 26.01], [-0.57, 3.16, 24.36], [-2.46, 1.2, 24.29], [-4.33, 1.2, 24.3], [-3.39, 3.16, 22.68], [-5.28, 1.2, 22.68], [-1.51, 1.2, 22.68], [-0.59, 3.15, 21.05], [-2.49, 1.2, 20.99], [-4.3, 1.2, 20.99], [-3.39, 3.2, 19.18], [-5.27, 1.18, 19.38], [-1.51, 1.18, 19.38], [-6.33, 3.08, 17.92], [-2.45, 1.27, 17.68], [-4.34, 1.27, 17.68], [-6.22, 3.16, 27.8], [-8.22, 1.2, 27.37], [-9.88, 1.2, 27.37], [-9.05, 3.16, 25.94], [-10.97, 1.2, 26.0], [-7.12, 1.2, 26.01], [-6.22, 3.16, 24.36], [-8.11, 1.2, 24.29], [-9.98, 1.2, 24.3], [-9.05, 3.16, 22.68], [-10.93, 1.2, 22.68], [-7.16, 1.2, 22.68], [-6.2, 3.15, 21.05], [-8.1, 1.2, 21.09], [-9.99, 1.2, 21.09], [-9.05, 3.17, 19.49], [-10.94, 1.19, 19.45], [-7.15, 1.19, 19.45], [-0.46, 3.09, 17.92], [-8.21, 1.23, 18.03], [-9.88, 1.23, 18.03]], "largest_force_eV_per_A": 0.017}, "run_times": ["structure search with the learned potential PET-MAD and D3 (102 atoms): 165 s on 16 vCPUs (AMD EPYC).", "r²SCAN+rVV10 relaxation of a slab in our DFT code, 3 runs (42 to 102 atoms): 50 to 113 s each on 16 vCPUs (AMD EPYC).", "r²SCAN+rVV10 single point of a slab in our DFT code, 3 runs (42 to 102 atoms): 24 to 153 s each on 16 vCPUs (AMD EPYC)."]}